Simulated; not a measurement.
{"formula": "BaLa2In2O7", "space_group": "P4_2/mnm", "property": "Bader charges", "method": {"name": "r²SCAN, with Bader's analysis of the density", "program": "our DFT code", "known_error": "In our tests on over 100 crystals, our DFT code's and VASP's mean charges of an element differed by 0.01 e in the median, and by about 0.3 e at most, in perchlorates, where our DFT code's match a calculation with all the electrons."}, "notes": ["A Bader charge is not an oxidation state: in a salt it's usually smaller, and in an alloy it also counts how the atoms share the space.", "Our own script averages the atoms' charges, and gives any maximum of the density on a bond between two like atoms of a non-metal or metalloid to those atoms.", "The remaining notes are on the crystal's structure and ground state.", "The gap in r²SCAN is typically 20 to 30% too narrow, by our tests."], "values": {"mean_charges_e": {"Ba": 1.57, "La": 2.12, "In": 1.93, "O": -1.38}, "mean_basin_volumes_Å3": {"Ba": 23.6, "La": 18.9, "In": 11.2, "O": 14.3}}, "structure": {"cell": {"a": 5.942, "c": 20.798}, "sites": [["Ba", "4f", 0.2421, 0.2421, 0], ["La", "8j", 0.2257, 0.2257, 0.1846], ["In", "8j", 0.2424, 0.2424, 0.3989], ["O", "4e", 0, 0, 0.0914], ["O", "4e", 0, 0, 0.3679], ["O", "4g", 0.2969, 0.7031, 0], ["O", "8h", 0, 0.5, 0.1131], ["O", "8j", 0.3136, 0.3136, 0.29]], "relaxed_in": "r²SCAN", "starting_structure": "a measured one from the Crystallography Open Database"}, "ground_state": {"method": "r²SCAN", "program": "our DFT code", "energy_above_hull_meV_per_atom": 0, "magnetic_order": "none"}, "run_times": {"this_property": ["Our DFT code, r²SCAN single point with Bader charges (48 atoms, 50 k-points): 33 s on 16 vCPUs (AMD EPYC)."]}}